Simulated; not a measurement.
{"formula": "Fe3OF5", "space_group": "C2/m", "property": "phonon spectrum", "method": {"name": "harmonic phonons by finite displacements in r²SCAN+U", "program": "The DFT code for the forces and phonopy 4.13 for the interpolation, with our own scripts for the force constants and sums", "known_error": "In our tests of r²SCAN on magnetic insulators, mostly with a U, the highest optical frequency at Γ, without any longitudinal shift, was typically 1% from the measured one and at worst 35% (17 crystals), and the entropy, which lacks the spins' part, up to 22% too low (4)."}, "notes": ["The force constants are from frozen waves at 6 distinct wavevectors, on a superlattice that is at least 11 Å across.", "The LO–TO splitting is from Born charges and ε∞ found by perturbation theory with PBEsol+U, on the crystal as relaxed in PBEsol+U, with a U of 3.5 eV on Fe, so the longitudinal modes and the highest frequency are less sure than the rest.", "The sums over the modes are given whether or not the crystal survives to each temperature, and leave out anharmonicity, thermal expansion and the spins' part.", "The forces are those of its calculated ferrimagnetic order at 0 K.", "An instability between the calculated wavevectors could be missed, as could a weak one to a uniform strain.", "The Debye temperature is that of a Debye spectrum with the same mean frequency, and can lie far from the usual one, which rests on the sound waves.", "The dispersion's lines are in the reciprocal axes of the conventional cell, and run from Γ up to the wave that doubles the primitive cell. A point with * is interpolated, which is least sure for the lowest branches, and can make a real mode imaginary. At ζ = 0 the longitudinal modes have their shift for that direction.", "Wavevectors q are in the reciprocal axes of the conventional cell.", "The remaining notes are on the crystal's structure and ground state.", "In our tests on five chlorides and bromides, the gap in r²SCAN with a U was up to 1.5 eV too narrow. We have tested no fluoride, whose gap may be several eV too narrow.", "r²SCAN+U can choose the wrong magnetic order, or give one to a crystal that really has none."], "structure": {"cell": {"a": 9.174, "b": 6.738, "c": 7.283, "beta": 109.76}, "sites": [["Fe", "2a", 0, 0, 0], ["Fe", "2c", 0, 0, 0.5], ["Fe", "4i", 0.338, 0, 0.8255], ["Fe", "4i", 0.3562, 0, 0.3468], ["O", "4i", 0.4292, 0, 0.6251], ["F", "4g", 0, 0.2913, 0], ["F", "4i", 0.12, 0, 0.3131], ["F", "4i", 0.2463, 0, 0.047], ["F", "8j", 0.1598, 0.2041, 0.6789]], "relaxed_in": "r²SCAN+U (U = 2.5 eV on Fe)", "starting_structure": "a calculated one from the Alexandria database"}, "values": {"has_imaginary_modes": false, "highest_frequency_cm-1": 746, "optical_frequencies_at_gamma_cm-1": [78, 101, 113, 115, 122, 140, 141, 146, 162, 167, 167, 172, 172, 191, 193, 199, 201, 215, 218, 238, 250, 257, 258, 263, 266, 271, 277, 279, 295, 304, 309, 315, 318, 319, 340, 345, 353, 362, 376, 388, 402, 404, 405, 447, 452, 453, 479, 485, 585, 647, 736], "frequencies_at_zone_boundary_cm-1": {"q = (0, 0, 1/2)": [62, 68, 79, 97, 101, 101, 103, 120, 137, 153, 160, 168, 171, 174, 178, 182, 189, 192, 204, 204, 209, 213, 229, 247, 254, 256, 266, 272, 280, 280, 283, 287, 302, 302, 308, 316, 328, 338, 347, 348, 361, 388, 402, 408, 408, 437, 449, 453, 465, 487, 489, 591, 684, 738], "q = (1, 0, 0)": [74, 80, 104, 105, 109, 112, 114, 129, 138, 149, 154, 166, 172, 174, 177, 184, 185, 192, 197, 205, 213, 216, 223, 224, 255, 256, 261, 262, 276, 278, 297, 297, 307, 308, 318, 328, 338, 347, 355, 358, 370, 388, 398, 411, 418, 447, 449, 452, 453, 472, 481, 595, 650, 741], "q = (1/2, 1/2, 0)": [77, 86, 96, 97, 113, 124, 128, 129, 149, 153, 160, 162, 164, 171, 172, 176, 183, 188, 189, 192, 203, 205, 219, 234, 243, 263, 267, 276, 277, 292, 292, 294, 304, 304, 312, 323, 324, 339, 349, 362, 369, 371, 391, 398, 413, 432, 459, 465, 468, 486, 520, 595, 651, 739], "q = (1, 0, 1/2)": [81, 83, 119, 127, 129, 132, 134, 137, 144, 150, 155, 164, 166, 166, 169, 178, 186, 190, 191, 197, 198, 199, 211, 236, 260, 264, 266, 278, 289, 290, 290, 292, 313, 314, 321, 323, 324, 337, 345, 363, 368, 375, 386, 398, 412, 444, 448, 452, 453, 473, 492, 592, 660, 745], "q = (1/2, 1/2, 1/2)": [96, 99, 100, 112, 116, 119, 126, 128, 139, 143, 149, 150, 163, 170, 175, 184, 188, 200, 203, 209, 216, 225, 238, 246, 249, 260, 264, 264, 270, 271, 284, 291, 302, 303, 308, 314, 325, 340, 340, 349, 362, 376, 376, 398, 422, 429, 451, 475, 478, 488, 504, 590, 669, 742]}, "dispersion_cm-1": {"(ζ, 0, 0)": {"ζ = 0": [0, 0, 0, 78, 101, 113, 115, 122, 140, 141, 148, 162, 167, 167, 173, 177, 191, 193, 199, 201, 215, 219, 238, 250, 257, 258, 263, 266, 271, 279, 287, 304, 309, 314, 317, 319, 334, 340, 353, 360, 362, 379, 388, 402, 405, 443, 452, 453, 479, 480, 485, 608, 658, 736], "ζ = 1/2*": [63, 66, 92, 99, 102, 119, 120, 126, 145, 145, 160, 163, 169, 170, 174, 175, 184, 185, 188, 192, 194, 203, 218, 250, 255, 256, 271, 277, 283, 289, 289, 295, 297, 322, 327, 329, 333, 341, 342, 364, 365, 387, 394, 400, 408, 444, 450, 453, 463, 478, 487, 602, 654, 739], "ζ = 1": [74, 80, 104, 105, 109, 112, 114, 129, 138, 149, 154, 166, 172, 174, 177, 184, 185, 192, 197, 205, 213, 216, 223, 224, 255, 256, 261, 262, 276, 278, 297, 297, 307, 308, 318, 328, 338, 347, 355, 358, 370, 388, 398, 411, 418, 447, 449, 452, 453, 472, 481, 595, 650, 741]}, "(0, ζ, 0)": {"ζ = 0": [0, 0, 0, 78, 101, 113, 115, 122, 140, 141, 146, 163, 167, 167, 172, 173, 191, 194, 199, 215, 218, 236, 238, 250, 257, 258, 264, 266, 271, 277, 279, 295, 304, 315, 316, 318, 319, 345, 350, 353, 362, 376, 388, 404, 405, 428, 447, 452, 479, 485, 551, 585, 647, 736], "ζ = 1/2*": [50, 78, 107, 116, 117, 122, 132, 132, 139, 142, 147, 149, 154, 162, 171, 182, 190, 193, 200, 201, 215, 217, 228, 242, 249, 254, 264, 264, 268, 279, 284, 301, 305, 308, 317, 323, 330, 334, 341, 359, 364, 380, 383, 396, 427, 441, 453, 456, 478, 486, 530, 588, 647, 739], "ζ = 1": [74, 80, 104, 105, 109, 112, 114, 129, 138, 149, 154, 166, 172, 174, 177, 184, 185, 192, 197, 205, 213, 216, 223, 224, 255, 256, 261, 262, 276, 278, 297, 297, 307, 308, 318, 328, 338, 347, 355, 358, 370, 388, 398, 411, 418, 447, 449, 452, 453, 472, 481, 595, 650, 741]}, "(0, 0, ζ)": {"ζ = 0": [0, 0, 0, 78, 101, 113, 115, 122, 140, 141, 146, 162, 167, 167, 173, 186, 191, 193, 200, 201, 215, 219, 238, 250, 257, 258, 263, 266, 271, 279, 288, 304, 307, 309, 317, 319, 328, 340, 353, 356, 362, 388, 402, 404, 405, 428, 452, 453, 467, 479, 485, 593, 677, 736], "ζ = 1/4*": [34, 45, 79, 83, 96, 105, 107, 124, 131, 149, 153, 161, 173, 179, 182, 183, 184, 186, 198, 210, 211, 218, 238, 239, 248, 263, 266, 275, 275, 278, 285, 297, 305, 309, 310, 314, 327, 343, 345, 356, 361, 388, 398, 402, 419, 428, 449, 453, 467, 484, 486, 592, 680, 737], "ζ = 1/2": [62, 68, 79, 97, 101, 101, 103, 120, 137, 153, 160, 168, 171, 174, 178, 182, 189, 192, 204, 204, 209, 213, 229, 247, 254, 256, 266, 272, 280, 280, 283, 287, 302, 302, 308, 316, 328, 338, 347, 348, 361, 388, 402, 408, 408, 437, 449, 453, 465, 487, 489, 591, 684, 738]}}, "density_of_states": {"bin_width_cm-1": 40, "percent_of_modes": [0, 2, 8, 11, 14, 8, 10, 12, 8, 7, 4, 6, 3, 0, 2, 0, 2, 0, 2]}, "mean_frequency_cm-1": 284, "mean_frequency_by_element_cm-1": {"Fe": 230, "O": 450, "F": 283}, "debye_temperature_of_the_mean_frequency_K": 545, "widest_gap_cm-1": 47, "branch_groups": [{"branches": 51, "range_cm-1": [0, 551], "kinetic_energy_percent": {"F": 58, "Fe": 35}}, {"branches": 1, "range_cm-1": [585, 618], "kinetic_energy_percent": {"O": 74, "Fe": 14, "F": 12}}, {"branches": 1, "range_cm-1": [647, 689], "kinetic_energy_percent": {"O": 83, "Fe": 13}}, {"branches": 1, "range_cm-1": [736, 746], "kinetic_energy_percent": {"O": 92}}], "zero_point_energy_meV_per_atom": 52.8, "vibrational_free_energy_meV_per_atom": {"50 K": 53, "100 K": 51, "200 K": 40, "298 K": 21, "600 K": -77, "1000 K": -265}, "vibrational_entropy_J_per_K_mol_atoms": {"50 K": 1.2, "100 K": 5.4, "200 K": 15.0, "298 K": 22.7, "600 K": 38.5, "1000 K": 50.9}, "isochoric_heat_capacity_J_per_K_mol_atoms": {"50 K": 3.1, "100 K": 9.7, "200 K": 17.7, "298 K": 21.0, "600 K": 23.8, "1000 K": 24.5}, "isochoric_specific_heat_at_298_K_J_per_g_K": 0.677, "mean_on_site_force_constant_N_per_m": {"Fe": 220, "O": 233, "F": 105}, "rms_displacement_along_one_axis_at_298_K_Å": {"Fe": 0.079, "O": 0.092, "F": 0.103}, "rms_displacement_along_one_axis_at_0_K_Å": {"Fe": 0.042, "O": 0.058, "F": 0.063}, "rms_displacement_by_axis_at_298_K_Å": {"Fe": {"a": 0.078, "b": 0.081, "c": 0.08}, "O": {"a": 0.077, "b": 0.117, "c": 0.074}, "F": {"a": 0.105, "b": 0.102, "c": 0.11}}}, "ground_state": {"method": "r²SCAN+U", "program": "dft", "energy_above_hull_meV_per_atom": 14, "magnetic_order": "ferrimagnetic"}, "notes_on_the_results": {"notes": ["The optical frequencies at Γ are without the shift of the longitudinal modes, which takes none above the highest.", "The zone's boundary is listed only where a wave doubles the cell. The softest mode there has 63% of its kinetic energy on Fe and 30% on F, and moves the atoms mostly along b. Fe moves furthest."]}, "run_times": {"this_property": ["r²SCAN+U single point, 152 runs (spin-polarised): from 25 s (18 atoms, 144 k-points) to 3.9 min (36 atoms, 72 k-points) on 16 vCPUs, summing to 4.9 h.", "PBEsol+U single point, 4 runs (18 atoms, spin-polarised): from 10 s (30 k-points, light settings) to 24 s (48 k-points) on 4 vCPUs (AMD EPYC), summing to 64 s.", "PBEsol+U single point, 2 runs (18 atoms, spin-polarised): 15 s (192 k-points) and 21 s (240 k-points) on 16 vCPUs (AMD EPYC).", "PBEsol+U search for the lowest filling of the orbitals, 2 runs (18 atoms, 16 k-points, spin-polarised, light settings): 10 to 41 s each on 4 vCPUs (AMD EPYC).", "PBEsol+U relaxation, 2 runs (18 atoms, spin-polarised): 13 s (48 k-points, 5 steps) and 14 s (96 k-points, 2 steps) on 16 vCPUs (AMD EPYC).", "PBEsol+U single point with band energies, 2 runs (18 atoms, 192 k-points, spin-polarised): 20 s (bands at 47 k-points) and 29 s (bands at 181 k-points) on 16 vCPUs (AMD EPYC).", "PBEsol+U DFPT permittivity and Born charges with their ground state (18 atoms, 147 k-points, further k-points of its own for the field's response, spin-polarised): 4.7 min on 16 vCPUs (AMD EPYC).", "phonopy, phonon spectrum and thermal properties from given force constants (18 atoms): 7 s on 4 vCPUs (AMD EPYC).", "phonopy, phonon density of states from given force constants (18 atoms): 4 s on 4 vCPUs (AMD EPYC).", "phonopy, phonon dispersion from given force constants (18 atoms): 2 s on 4 vCPUs (AMD EPYC).", "Together these used 80 vCPU-hours."]}}